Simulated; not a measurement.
{"formula": "K6MgS4", "space_group": "P6_3mc", "property": "spin–orbit splittings at the band edges", "method": {"name": "r²SCAN with spin–orbit coupling", "program": "dft", "known_error": "In our tests on 11 semiconductors with no atom heavier than tellurium, r²SCAN's split-off energies were typically 5% under the measured ones (in Carrier and Wei, arXiv:cond-mat/0403409), while its gaps are usually too narrow, and its spin splittings have had only one test against measurement (Sakano et al., arXiv:1205.3005)."}, "notes": ["The bands, and so the gap, were made self-consistent with spin–orbit coupling, with no atom moved.", "Coordinates of k are in the reciprocal axes of the conventional cell.", "The remaining notes are on the crystal's structure and ground state.", "The gap in r²SCAN+rVV10 is typically 20 to 30% too narrow, by our tests."], "values": {"r²SCAN_gap_without_the_coupling_eV": 2.85, "r²SCAN_gap_with_the_coupling_eV": 2.84, "valence_top_at": "near k = (0.08, 0, 0)", "conduction_bottom_at": "Γ", "valence_spin_splitting_meV": 5, "valence_spin_splitting_coefficient_α_eV_Å": 0.05, "conduction_spin_splitting_meV": 0, "conduction_spin_splitting_coefficient_α_eV_Å": "under 0.05"}, "structure": {"cell": {"a": 9.866, "c": 7.593}, "sites": [["K", "6c", 0.1466, 0.8534, 0], ["K", "6c", 0.4712, 0.5288, 0.3186], ["Mg", "2b", "1/3", "2/3", 0.7036], ["S", "2b", "1/3", "2/3", 0.0302], ["S", "6c", 0.1951, 0.8049, 0.6029]], "relaxed_in": "r²SCAN+rVV10", "starting_structure": "a calculated one from the Alexandria database"}, "ground_state": {"method": "r²SCAN+rVV10", "program": "dft", "energy_above_hull_meV_per_atom": 0, "magnetic_order": "none"}, "notes_on_the_results": {"notes": ["Without the coupling, neither edge is a threefold level that lies clear of the other bands, so no split-off energy is given.", "Spins at the valence edge: the band's two branches lie 5.2 meV apart. The edge lies 0.061 Å⁻¹ from Γ, where time reversal makes them meet, and 1.7 meV higher than the band there. Near Γ they part by 2αk, with a linear coefficient α of 0.05 eV Å across [0 0 1] and next to nothing along it. The spins circle round the point at right angles to k, in Rashba's pattern. Their component along any one axis makes up at most 50% of their squared length, with each direction of k weighted by its splitting squared. Rashba's pattern makes up 100% of the spins' squared length, with the same weights.", "Spins at the conduction edge: the band's two branches lie within 1 meV of each other. Near Γ they have no splitting that is linear in k, or one with a coefficient under 0.05 eV Å."]}, "run_times": {"this_property": ["r²SCAN single point, 2 runs (22 atoms): 18 s (3×3×3 k-mesh) and 23 s (80 k-points) on 4 vCPUs.", "r²SCAN single point with band energies (22 atoms, 3×3×3 k-mesh, bands at 40 k-points): 16 s on 16 vCPUs (AMD EPYC).", "r²SCAN single point with band energies (22 atoms, 3×3×3 k-mesh, bands at 3 k-points): 70 s on 4 vCPUs (Intel Xeon).", "r²SCAN+SOC single point with band energies (22 atoms, 3×3×3 k-mesh, with a search for the band edges over many further k-points): 72 s on 16 vCPUs (AMD EPYC).", "Together these used 31 vCPU-minutes."]}}